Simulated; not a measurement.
{"formula": "Na2TlNpBr6", "space_group": "R3", "property": "magnetic ground state among collinear orders", "method": {"name": "r²SCAN+rVV10", "program": "dft", "known_error": "On compounds of Ce, Yb and the actinides in our tests, it told rightly whether a magnet has a net moment or is an antiferromagnet in 29 of 41, and gave moments to 30 of 43 that have no magnetic order."}, "notes": ["The moments are spins alone, and a site's is that within a sphere whose radius is about 0.4 of its atom's shortest bond.", "The values with spin–orbit coupling rest on a further run, with no atom moved and the spins started along c. All the others leave it out. A small change in an actinide's spin doesn't show that the coupling matters little.", "A partly filled 5f shell has several states in r²SCAN, and a calculation can end in one that is up to 0.1 eV per atom above the lowest, with another gap and another ranking of the magnetic orders.", "The moments on neptunium are the spins alone, without the orbital moment, which opposes the spin and is usually as large or larger. The real moments on neptunium, and their order, may be quite different, or they may vanish.", "r²SCAN puts the filled 5f levels of neptunium too high and the empty ones too low, so the real gap may be much wider than r²SCAN's, as it was by 1.5 to 2 eV in our tests of three dioxides."], "caution": "Some of these results are doubtful; see the notes after them.", "structure": {"cell": {"a": 7.488, "c": 20.487}, "sites": [["Na", "3a", 0, 0, 0], ["Na", "3a", 0, 0, 0.4857], ["Tl", "3a", 0, 0, 0.1995], ["Np", "3a", 0, 0, 0.6788], ["Br", "9b", -0.0063, 0.3381, 0.417], ["Br", "9b", 0.0138, 0.6037, 0.2522]], "relaxed_in": "r²SCAN+rVV10", "starting_structure": "a calculated one from the Alexandria database"}, "values": {"magnetic_order": "ferromagnetic", "kind_of_order_is_decided_in_this_method": false, "net_moment_μB_per_formula_unit": 4.0, "magnetisation_T": 0.14, "site_moments_μB": {"Np": 3.76}, "with_spin_orbit": {"sizes_of_spin_moments_μB": {"Np": 3.63}, "net_spin_moment_μB_per_formula_unit": 3.88}, "without_it_on_the_same_k_points": {"sizes_of_spin_moments_μB": {"Np": 3.76}, "net_spin_moment_μB_per_formula_unit": 4.0}, "list_of_orders": [{"order": "parallel spins", "energy_meV_per_magnetic_atom": 0}, {"order": "spins opposed in 2/3 of the Np–Np pairs at 7.49 Å and 1/3 at 8.08 Å", "energy_meV_per_magnetic_atom": 0.2}, {"order": "spins opposed in none of the Np–Np pairs at 7.49 Å and all at 8.08 Å", "energy_meV_per_magnetic_atom": 0.2}, {"order": "spins opposed in 2/3 of the Np–Np pairs at 7.49 Å and 2/3 at 8.08 Å", "energy_meV_per_magnetic_atom": 0.2}]}, "ground_state": {"method": "r²SCAN+rVV10", "program": "dft", "energy_above_hull_meV_per_atom": 60}, "notes_on_the_results": {"notes": ["By their coarse meshes of k-points, the list's energies can be several meV off.", "The magnetic order is undecided, since the lowest states are too close to rank with confidence. One of them has opposed spins and no net moment, and the values are for another. The spins lie 7.5 Å or more apart and hardly couple, so they would be paramagnetic at all but the lowest temperatures.", "This is the lowest state found from four collinear starts. The list's distances and energies, per Np, are from rougher runs with fewer k-points, on the structure relaxed from parallel spins. With the full k-points, and relaxed only where that promised a gain, the best other state lies 0.2 meV per Np higher."]}}